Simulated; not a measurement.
{"formula": "CsFePuCl6", "space_group": "C2", "property": "effective masses", "method": {"name": "r²SCAN+U+rVV10 without spin–orbit coupling or phonons, as the bare bands' conductivity masses, averaged over each edge's carriers at 300 K", "program": "The DFT code and BoltzTraP2 26.3.1"}, "notes": ["A carrier's mass is the harmonic mean over directions.", "The distance to the next band is the least at one k-point, among the states within 0.1 eV of the edge.", "A density-of-states mass is that of one band with both spins which would hold as many carriers.", "The moments are held in their order, which a real crystal may have lost at 300 K. Another order, even of nearly the same energy, can halve or double a heavy mass.", "Values are capped at 50 mₑ. A heavier mass is only rough, and the interpolation's noise can make it far too light.", "These masses can depend strongly on the U, and with the same U two codes differed by a quarter in one of our tests. Real carriers in such a crystal may hop as small polarons, which are left out.", "In reality an actinide's 5f bands are much changed by spin–orbit coupling and by correlation, which are left out, so the figures for any edge that is made of them are only a rough guide.", "Coordinates of k are in the reciprocal axes of the conventional cell.", "The remaining notes are on the crystal's structure and ground state.", "A partly filled 5f shell has several states in r²SCAN, and a calculation can end in one that is up to 0.1 eV per atom above the lowest, with another gap and another ranking of the magnetic orders.", "r²SCAN puts the filled 5f levels of plutonium too high and the empty ones too low, so the real gap may be much wider than r²SCAN's, as it was by 1.5 to 2 eV in our tests of three dioxides.", "With spin–orbit coupling a gap in r²SCAN+U+rVV10 is usually too narrow, so it needn't be nearer the real one than the gap without.", "r²SCAN+U+rVV10 can choose the wrong magnetic order, or give one to a crystal that really has none.", "With a U, an order of the d orbitals can distort a crystal far more than it really does."], "caution": "Some of these results are doubtful; see the notes after them.", "structure": {"cell": {"a": 6.7, "b": 11.825, "c": 7.672, "beta": 91.3}, "sites": [["Cs", "2a", 0, 0, 0], ["Fe", "2b", 0, 0.3369, 0.5], ["Pu", "2b", 0, 0.6629, 0.5], ["Cl", "4c", 0.1327, 0.4894, 0.3049], ["Cl", "4c", 0.1609, 0.193, 0.3035], ["Cl", "4c", 0.1971, 0.8246, 0.3145]], "relaxed_in": "r²SCAN+U+rVV10 (U = 2.5 eV on Fe)", "starting_structure": "a calculated one from the Alexandria database"}, "values": {"electron_mass_mₑ": "over 50", "electron_masses_by_direction_mₑ": {"along b": "over 50", "along a": "over 50", "along c": "over 50"}, "electron_density_of_states_mass_mₑ": 15, "effective_density_of_conduction_states_at_300_K_per_cm3": 1.5e+21, "conduction_bottom_at": "zone-boundary point k = (0, 1, 0)", "distance_to_the_next_conduction_band_of_its_spin_eV": 0.01, "distance_to_the_conduction_bottom_of_the_other_spin_eV": 1.69, "hole_mass_mₑ": "over 50", "hole_masses_by_direction_mₑ": {"along a": "over 50", "along c": "over 50", "along b": "over 50"}, "hole_density_of_states_mass_mₑ": 22, "effective_density_of_valence_states_at_300_K_per_cm3": 2.6e+21, "valence_top_at": "zone-boundary point k = (0.5, 0.5, 0)", "distance_to_the_next_valence_band_of_its_spin_eV": 0.16, "distance_to_the_valence_top_of_the_other_spin_eV": 1.95}, "ground_state": {"method": "r²SCAN+U+rVV10", "program": "dft", "energy_above_hull_meV_per_atom": 77, "magnetic_order": "ferrimagnetic", "kind_of_order_is_decided_in_this_method": false}, "notes_on_the_results": {"notes": ["Electrons, whose edge lies at the zone-boundary point k = (0, 1, 0): 58 mₑ along b, 160 along a and 560 along c, with a harmonic mean of 120. Their density-of-states mass, that of one band with both spins which would hold as many carriers as all their valleys do, is 15.5 mₑ. At the edge's own wavevector, the next band of its spin lies 0.08 eV higher. Among the states within 0.1 eV of the edge, that vertical distance falls to about 0.01 eV. The other spin's edge lies about 1.69 eV higher.", "Holes, whose edge lies at the zone-boundary point k = (0.5, 0.5, 0): 290 mₑ along a, 5100 along c and 9800 along b, with a harmonic mean of 800. Their density-of-states mass, that of one band with both spins which would hold as many carriers as all their valleys do, is 21.9 mₑ. At the edge's own wavevector, the next band of its spin lies 0.22 eV lower. Among the states within 0.1 eV of the edge, that vertical distance falls to about 0.16 eV. The other spin's edge lies about 1.95 eV lower.", "HSE06 puts the valence top at zone-boundary point k = (0, 0, 0.5), so the holes' masses may differ from these.", "The gap of these bands, 1.10 eV, is well under HSE06's, 3.42, so their edges may be other states than the real ones, or have other shapes.", "The remaining notes are on the crystal's structure and ground state.", "The crystal's relaxation began in space group P312 with 9 atoms in the primitive cell, and didn't keep that symmetry.", "The ground state's moments on plutonium are the spins alone, without the orbital moments that spin–orbit coupling brings. The real moments on plutonium, and their order, may be quite different, or they may vanish.", "The magnetic order is undecided, since the lowest states are too close to rank with confidence."], "on_the_method": {"known_error": "We have no test on magnets or on bands as narrow as its electrons' and holes', whose masses depend strongly on the functional and the U, and whose real carriers often hop as small polarons."}}, "run_times": {"this_property": ["r²SCAN+U+rVV10 single point with band energies, 4 runs (9 atoms, 144 k-points, spin-polarised): from 1.9 min (bands at 40 k-points) to 4.1 min (bands at 320 k-points) on 16 vCPUs (Intel Xeon), summing to 11 min.", "BoltzTraP2, band interpolation and Boltzmann transport (9 atoms, 5 bands, 55 irreducible k-points): 5 s on 4 vCPUs (AMD EPYC).", "Together these used 2.8 vCPU-hours."]}}